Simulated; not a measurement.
{"material": "amorphous In₈₁Mg₁₉ oxide", "nominal_atomic_percent": {"In": 33.68, "Mg": 7.9, "O": 58.42}, "how_its_cells_were_made": "The learned potential PET-MAD-S 1.6 cooled 6 melts of about 101 atoms (starting temperature 3100 to 3500 K) at 67 to 210 K/ps, with its pressure corrected to DFT's, to 45% of their starting temperature, and then to 300 K in a few ps. VASP, in r²SCAN+rVV10 without spin, then relaxed each glass's atoms and volume at 0 K. Springs kept the hot anions from pairing. So fast a quench leaves more disorder than a real glass has, and the composition may really crystallise or unmix.", "cell": "Number 3 of 6. One cell's values scatter about the glass's.", "atoms_in_the_cell": {"In": 34, "Mg": 8, "O": 59}, "structure": {"method": "A learned potential's quench, last relaxed in r²SCAN+rVV10 by our DFT code.", "cubic_cell_side_angstrom": 10.933, "positions_angstrom": {"In": [[1.61, 0.97, 0.26], [5.87, 8.46, 4.32], [9.94, 10.4, 8.16], [7.23, 10.02, 1.1], [6.04, 5.83, 6.67], [10.9, 7.98, 5.01], [3.77, 1.45, 8.59], [10.92, 5.29, 10.57], [7.56, 4.62, 1.07], [5.57, 3.98, 3.24], [6.01, 0.96, 5.37], [10.85, 7.07, 7.84], [3.2, 3.85, 0.88], [10.68, 8.75, 0.12], [8.61, 4.26, 8.45], [3.12, 9.31, 5.28], [4.52, 9.46, 10.16], [2.22, 8.63, 2.22], [8.95, 2.42, 3.24], [7.64, 8.57, 7.0], [3.4, 6.22, 4.31], [6.79, 0.87, 8.73], [0.6, 2.53, 8.61], [1.36, 1.2, 5.59], [7.57, 7.16, 9.95], [0.11, 5.88, 2.5], [8.55, 10.31, 4.18], [9.39, 1.7, 0.07], [8.63, 5.54, 4.84], [0.67, 4.37, 5.6], [4.05, 0.56, 2.8], [3.71, 3.61, 6.25], [2.1, 9.52, 8.19], [4.81, 6.81, 1.29]], "Mg": [[8.3, 7.37, 2.13], [9.22, 2.09, 6.45], [3.14, 6.63, 7.41], [6.1, 1.85, 0.54], [10.91, 0.12, 2.72], [2.54, 6.9, 10.26], [1.05, 2.86, 2.84], [5.2, 4.41, 9.58]], "O": [[10.5, 9.74, 4.12], [10.42, 3.56, 7.1], [7.79, 4.66, 6.59], [4.81, 10.34, 4.46], [5.33, 1.97, 3.67], [10.8, 0.75, 9.73], [6.59, 7.27, 8.14], [2.74, 1.93, 1.87], [5.01, 2.02, 6.8], [1.59, 8.15, 6.55], [7.35, 8.96, 2.93], [5.11, 10.65, 8.54], [8.26, 2.15, 8.15], [9.39, 6.28, 9.13], [3.81, 5.15, 2.57], [1.5, 7.18, 3.62], [10.06, 3.5, 9.89], [2.16, 2.98, 4.71], [1.3, 5.97, 8.99], [9.56, 7.0, 3.56], [8.1, 1.43, 4.97], [3.93, 5.53, 10.7], [5.23, 0.04, 1.1], [9.37, 5.74, 1.09], [5.0, 4.85, 5.05], [8.7, 8.47, 0.44], [7.1, 5.01, 9.93], [3.37, 8.26, 0.57], [7.69, 4.17, 3.51], [10.85, 1.59, 4.08], [8.06, 2.68, 1.31], [0.89, 10.02, 1.24], [0.87, 7.11, 0.71], [3.37, 8.04, 8.83], [1.17, 4.43, 1.36], [6.67, 6.27, 1.96], [4.48, 5.02, 7.8], [0.03, 1.75, 1.45], [9.72, 8.65, 6.78], [8.82, 0.29, 2.32], [2.75, 10.8, 9.77], [2.61, 10.79, 6.62], [7.17, 7.11, 5.34], [10.44, 6.12, 5.98], [4.22, 7.87, 3.11], [2.42, 5.4, 6.0], [2.27, 2.42, 7.36], [10.73, 0.89, 6.96], [7.57, 0.65, 10.69], [5.38, 2.38, 9.64], [0.26, 8.9, 9.06], [10.5, 4.24, 3.78], [6.09, 8.32, 0.05], [2.31, 10.32, 3.56], [2.29, 2.67, 10.07], [7.06, 9.96, 5.6], [5.45, 3.58, 1.16], [4.3, 7.61, 5.8], [7.99, 9.99, 8.51]]}}, "density": {"method": "The volume that VASP's r²SCAN+rVV10 gave after the learned potential's quench.", "known_error": "It was 4% from the measured density (root mean square) in 45 oxide glasses and dense films.", "g_per_cm3": 6.41}, "thermal_conductivity": {"method": "Calculated by the harmonic theory of Allen and Feldman, in r²SCAN+rVV10 without spin, by our plane-wave PAW DFT code. That relaxed the cell's atoms again at its volume, to 0.003 eV/Å, and found its force constants by perturbation theory, at 500 eV and Γ. They were interpolated to 4×4×4 wavevectors, with the long-ranged forces of the Born charges. A mode's diffusivity sums its couplings to the others by the heat flux, and we gave that sum's delta function a Gaussian's standard deviation of 1.1 meV, which is four spacings of the lower half of the modes. The modes have Bose–Einstein statistics, and the structure is frozen at every temperature. Anharmonicity, the long free paths of sound waves, any electrons' heat and a film's interfaces are left out.", "known_error": "It usually reads low, and it failed its check on films. For about 55 bulk oxide glasses at room temperature, it gave a median 0.8 of the measured value, and 0.65 to 1.1 for eight in ten. About a quarter of those were measured as diffusivities, which we multiplied by our own heat capacities. For 19 oxide and nitride films the median was 0.8 too, but that range was 0.5 to 1.6, and it predicted the changes between one laboratory's films no better than assuming none. In–Zn and In–Ga–Zn oxides read 0.45 to 0.75, and no oxide of Hf or Zr could be checked. Other temperatures are nearly unchecked, and the cold values can be much lower still, as Si₃N₄'s was at 100 K.", "at_300_k_w_per_m_k": 0.817, "along_x_y_and_z_at_300_k_w_per_m_k": [0.781, 0.833, 0.837], "by_temperature_w_per_m_k": {"100 K": 0.443, "150 K": 0.592, "200 K": 0.697, "250 K": 0.768, "300 K": 0.817, "400 K": 0.875, "500 K": 0.906, "600 K": 0.924}}, "dielectric_response": {"method": "Perturbation theory in r²SCAN+rVV10 by our DFT code, on a shifted 2×2×2 mesh, with the ions' part from the harmonic modes at Γ. One soft mode can dominate that part in a cell.", "known_error": "These weren't themselves checked against measurements. In 356 oxide cells both constants were a median 2% above those of a method in VASP, whose static constant erred by about 25% against measured oxides. That one was 1.6 to 1.8 times too high for five of nine films with much La or Zr, and only 0.4 to 0.6 of the four highest measured constants, those of Nb₂O₅, SrTa₂O₆, LaLuO₃ and a bismuth borate.", "electronic_dielectric_constant": 4.31, "static_dielectric_constant": 14.0, "mean_born_charges_e": {"In": 3.21, "Mg": 2.07, "O": -2.13}}, "notes_on_the_results": {"remarks": ["1 of the 6 melts showed Bragg peaks at first, and ended amorphous only when cooled again, faster."]}, "run_times": ["r²SCAN+rVV10 relaxation, perturbation theory with a field and Allen–Feldman sums in our DFT code (101 atoms): 723 s on 16 vCPUs (AMD EPYC)."]}